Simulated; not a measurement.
{"formula": "Ti6CoBi2", "space_group": "P-62m", "property": "magnetocrystalline anisotropy and orbital moments", "method": {"name": "r²SCAN with spin–orbit coupling, in the projected form, by second variation, summed by tetrahedra, without the spins' canting", "program": "dft", "known_error": "On 20 ferromagnetic metals in our tests, given their measured structures and orders, it had the measured easy direction for 16 and the anisotropy constant within a factor of two for 10, but another order can reverse its sign. r²SCAN has no unique form for spins that can tilt. On 60 random magnets with small cells, in the DFT code but with smearing, older PAW data and coarser k-meshes, the spin–orbit part in its multicollinear form, which we trust less, differed from the projected form's by a median of 21%, and had the other sign for 6."}, "notes": ["With so heavy an element, second variation can be a third off a self-consistent result.", "The anisotropy is for 0 K, and includes the dipolar energy. We haven't tested the orbital moments against measurements.", "The remaining notes are on the crystal's structure and ground state.", "r²SCAN puts the magnetic metals Cr, Fe and Co too low in energy beside many of their compounds, so one that has been made can seem unstable, most of all where that element is among its competing phases.", "r²SCAN can give a metal moments that are too large, or that the real one lacks, and can choose the wrong order."], "caution": "The crystal's structure or ground state is in some doubt; see the notes after the results.", "structure": {"cell": {"a": 7.389, "c": 3.49}, "sites": [["Ti", "3f", 0.378, 0, 0], ["Ti", "3g", 0.7702, 0, 0.5], ["Co", "1a", 0, 0, 0], ["Bi", "2d", "1/3", "2/3", 0.5]], "relaxed_in": "r²SCAN", "starting_structure": "a calculated one from the Alexandria database"}, "values": {"anisotropy_constant_MJ_per_m3": 0.075, "anisotropy_energy_meV_per_magnetic_atom": 0.019, "easy_axis": "b", "hard_axis": "[210]", "direction_is_clear_of_the_k_point_error": true, "orbital_moments_μB": {"spins along b": {"Ti1": -0.016, "Co": 0.021}, "spins along c": {"Ti1": -0.016, "Co": 0.017}}}, "ground_state": {"method": "r²SCAN", "program": "dft", "energy_above_hull_meV_per_atom": 35, "magnetic_order": "antiferromagnetic"}, "notes_on_the_results": {"notes": ["In the calculated order, spins are parallel out to 2.79 Å, and opposed in all of the Co–Co pairs at 3.49 Å and in all of the Ti1–Ti1 pairs at 3.49 Å. An element's sites are numbered as they come in the structure. The real crystal's pattern can be another.", "Spin–orbit coupling is added to the collinear state by second variation. In r²SCAN the spin moments within atomic spheres are Ti1 ±0.77 and ±0.53; Co ±0.69 μB. The magnetic atoms are taken to be those of Ti1 and Co.", "The easiest direction is b. Spins along c cost 0.0193 meV per magnetic atom more, and along [210], the hardest, 0.0441. The barrier between the first two is K = 0.075 MJ/m³, to within about 0.013 from the k-points and how they are summed. The order has less symmetry than the crystal, and this is for the domain whose spins are reversed by the shortest step along [110] and kept by that along b.", "In meV per magnetic atom, the energy along c less that along b is made of +0.0117 from spin–orbit coupling in second variation with smearing, +0.0039 from removing the smearing and +0.0038 from the dipolar fields between the atoms (without a sample's shape). Half the change in each element's spin–orbit energy is Ti +0.0037, Co −0.0257, Bi +0.0290. That splits what two elements cause together equally between them, and would add up to the first part if second order were exact.", "Orbital moments are means over a site's atoms, projected on orthogonalised (Löwdin) atomic orbitals, in second variation, and positive where parallel to the atom's spin.", "The dipolar part is summed over the spin density of the run without spin–orbit coupling. It leaves out each atom's field on itself, taking an atom to be all the points that lie nearest to it. With touching spheres as the atoms, it would be +0.0039 meV per magnetic atom, in place of +0.0038.", "In its projected form, r²SCAN sees the spin density only along the direction that is being tested, so a tilt of the spins away from that direction has no exchange field. Symmetry lets the spins cant when they lie along some of these directions. The projected form leaves out the energy of that canting, which can exceed the whole anisotropy, and reverse its sign.", "The finest k-mesh has 1,080 points. The directions' energies are summed on it by tetrahedra, which have no smearing but converge more slowly with the k-mesh. The density, the spin and orbital moments and the elements' shares have a Gaussian smearing of 0.1 eV. The PAW data and the cutoff, of 561 eV, are the defaults of the DFT code.", "The remaining notes are on the crystal's structure and ground state.", "In its magnetic order, a distortion strains the crystal by up to 0.3% and shifts atoms by up to 0.02 Å, which is averaged out in the structure that is given."]}, "run_times": {"this_property": ["r²SCAN single point (18 atoms, 135 k-points, spin-polarised): 70 s on 8 vCPUs (Intel Xeon).", "NumPy and SciPy, dipolar sum over the spin density: 11 s on 8 vCPUs (Intel Xeon).", "r²SCAN single point with force-theorem magnetic anisotropy, continued from the converged state (18 atoms, 135 k-points, 1,080-point k-mesh for the non-self-consistent bands, spin-polarised): 12 min on 8 vCPUs (Intel Xeon).", "Together these used 1.7 vCPU-hours."]}}